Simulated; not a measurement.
{"formula": "NiMn15O32", "space_group": "R-3m", "property": "Bader charges", "method": {"name": "r²SCAN+U (U = 2.4 eV on Ni and 1.7 eV on Mn), with Bader's analysis of the density", "program": "our DFT code", "known_error": "In our tests on over 100 crystals, our DFT code's and VASP's mean charges of an element differed by 0.01 e in the median, and by about 0.3 e at most, in perchlorates, where our DFT code's match a calculation with all the electrons."}, "notes": ["Sites are numbered by element in the order of the structure's list, and are given only where an element's atoms differ by 0.05 e or more.", "A Bader charge is not an oxidation state: in a salt it's usually smaller, and in an alloy it also counts how the atoms share the space.", "Our own script averages the atoms' charges, and gives any maximum of the density on a bond between two like atoms of a non-metal or metalloid to those atoms.", "The remaining notes are on the crystal's structure and ground state.", "In our tests on oxides, the gap in r²SCAN with a U missed measured ones by 0.5 eV on average, and was about as often too wide as too narrow.", "r²SCAN+U can choose the wrong magnetic order, or give one to a crystal that really has none."], "values": {"mean_charges_e": {"Ni": 1.53, "Mn": 1.99, "O": -0.98}, "charges_of_unlike_sites_e": {"O1": -0.99, "O2": -0.92, "O3": -0.99, "O4": -0.99, "O5": -0.99}, "mean_basin_volumes_Å3": {"Ni": 6.8, "Mn": 6.8, "O": 13.0}}, "structure": {"cell": {"a": 11.412, "c": 13.901}, "sites": [["Ni", "3a", 0, 0, 0], ["Mn", "9e", 0.5, 0, 0], ["Mn", "18g", 0.2499, 0, 0.5], ["Mn", "18h", 0.0833, 0.9167, 0.1651], ["O", "6c", 0, 0, 0.2345], ["O", "18h", 0.0732, 0.9268, 0.9142], ["O", "18h", 0.0928, 0.9072, 0.4213], ["O", "18h", 0.167, 0.833, 0.0968], ["O", "36i", 0.0191, 0.2592, 0.2447]], "relaxed_in": "r²SCAN+U (U = 2.4 eV on Ni and 1.7 eV on Mn)", "starting_structure": "a calculated one from the Materials Project"}, "ground_state": {"method": "r²SCAN+U", "program": "our DFT code", "energy_above_hull_meV_per_atom": 81, "magnetic_order": "ferromagnetic"}, "run_times": {"this_property": ["Our DFT code, r²SCAN+U single point with Bader charges (48 atoms, 100 k-points, spin-polarised): 2.7 min on 16 vCPUs (Intel Xeon)."]}}